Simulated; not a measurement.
{"formula": "Na6SbP", "space_group": "P-6m2", "property": "spin–orbit splittings at the band edges", "method": {"name": "r²SCAN with spin–orbit coupling", "program": "dft", "known_error": "In our tests on 11 semiconductors with no atom heavier than tellurium, r²SCAN's split-off energies were typically 5% under the measured ones (in Carrier and Wei, arXiv:cond-mat/0403409), while its gaps are usually too narrow, and its spin splittings have had only one test against measurement (Sakano et al., arXiv:1205.3005)."}, "notes": ["The bands, and so the gap, were made self-consistent with spin–orbit coupling, with no atom moved.", "The remaining notes are on the crystal's structure and ground state.", "Without spin–orbit coupling, a narrow gap in r²SCAN+rVV10 of a compound of Sb, Te, Hg or Tl can be too wide as well as too narrow.", "With spin–orbit coupling a gap in r²SCAN+rVV10 is usually too narrow, so it needn't be nearer the real one than the gap without."], "values": {"r²SCAN_gap_without_the_coupling_eV": 0.82, "r²SCAN_gap_with_the_coupling_eV": 0.65, "valence_top_at": "Γ", "conduction_bottom_at": "Γ", "valence_spin_splitting_meV": 0, "valence_spin_splitting_coefficient_α_eV_Å": "under 0.05", "conduction_spin_splitting_meV": 0, "conduction_spin_splitting_coefficient_α_eV_Å": "under 0.05"}, "structure": {"cell": {"a": 5.124, "c": 9.095}, "sites": [["Na", "1a", 0, 0, 0], ["Na", "1b", 0, 0, 0.5], ["Na", "2h", "1/3", "2/3", 0.3402], ["Na", "2i", "2/3", "1/3", 0.1788], ["Sb", "1c", "1/3", "2/3", 0], ["P", "1f", "2/3", "1/3", 0.5]], "relaxed_in": "r²SCAN+rVV10", "starting_structure": "a calculated one from the Open Quantum Materials Database"}, "ground_state": {"method": "r²SCAN+rVV10", "program": "dft", "energy_above_hull_meV_per_atom": 19, "magnetic_order": "none"}, "notes_on_the_results": {"notes": ["Without the coupling, neither edge is a threefold level that lies clear of the other bands, so no split-off energy is given.", "Spins at the valence edge: the band's two branches lie within 1 meV of each other. Near Γ they have no splitting that is linear in k, or one with a coefficient under 0.05 eV Å.", "Spins at the conduction edge: the band's two branches lie within 1 meV of each other. Near Γ they have no splitting that is linear in k, or one with a coefficient under 0.05 eV Å."]}, "run_times": {"this_property": ["r²SCAN single point, 2 runs (8 atoms): 6 s (75 k-points) and 11 s (256 k-points) on 4 vCPUs (Intel Xeon).", "r²SCAN single point with band energies, 2 runs (8 atoms, 144 k-points): 5 s (bands at 3 k-points) and 19 s (bands at 84 k-points) on 4 vCPUs.", "r²SCAN+SOC single point with band energies (8 atoms, 81 k-points, with a search for the band edges over many further k-points): 9 s on 16 vCPUs (AMD EPYC).", "Together these used 5.1 vCPU-minutes."]}}